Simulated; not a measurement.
{"formula": "TiTaMoCo", "space_group": "F-43m", "property": "magnetic ground state among collinear orders", "method": {"name": "r²SCAN", "program": "dft", "known_error": "On metals of V to Ni other than oxides and halides in our tests, it told rightly whether a magnet has a net moment or is an antiferromagnet in 82 of 96, made strong magnets' net moments 14% too large on average, and gave moments to 13 of 22 that have no magnetic order. Its competing phases and elements may have used any of our builds. Put on one zero, their energies agreed within 0.13 meV per atom in nine of ten, but about one magnetic run in fifty ended in another state."}, "notes": ["The moments are spins alone, and a site's is that within a sphere whose radius is about 0.4 of its atom's shortest bond.", "The values with spin–orbit coupling rest on a further run, with no atom moved and the spins started along c. All the others leave it out.", "r²SCAN puts the magnetic metals Cr, Fe and Co too low in energy beside many of their compounds, so one that has been made can seem unstable, most of all where that element is among its competing phases.", "Plain r²SCAN's moments in the antiferromagnetic metals that we tested were about right where the measured ones are large, but 1 to 2 μB too high where those are about 2 μB or less. Plain r²SCAN also gives moments, small or large, to many metals that have no magnetic order."], "caution": "Some of these results are doubtful; see the notes after them.", "structure": {"cell": {"a": 6.203}, "sites": [["Ti", "4a", 0, 0, 0], ["Ta", "4b", 0.5, 0.5, 0.5], ["Mo", "4c", 0.25, 0.25, 0.25], ["Co", "4d", 0.75, 0.75, 0.75]], "relaxed_in": "r²SCAN", "starting_structure": "a calculated one from the Alexandria database"}, "values": {"magnetic_order": "antiferromagnetic", "kind_of_order_is_decided_in_this_method": true, "net_moment_μB_per_formula_unit": 0.0, "site_moments_μB": {"Mo": [0.09, -0.09], "Co": [1.14, -1.14]}, "with_spin_orbit": {"sizes_of_spin_moments_μB": {"Co": 1.13}}, "without_it_on_the_same_k_points": {"sizes_of_spin_moments_μB": {"Co": 1.14}}, "list_of_orders": [{"order": "the ground state's order (spins opposed in 2/3 of the Co–Co pairs at 4.39 Å and none at 6.20 Å)", "energy_meV_per_magnetic_atom": -42}, {"order": "spins opposed in 2/3 of the Co–Co pairs at 4.39 Å and 1/3 at 6.20 Å", "energy_meV_per_magnetic_atom": -7.1}, {"order": "parallel spins", "energy_meV_per_magnetic_atom": 0}, {"order": "no moments", "energy_meV_per_magnetic_atom": 48}]}, "ground_state": {"method": "r²SCAN", "program": "dft", "energy_above_hull_meV_per_atom": 94}, "notes_on_the_results": {"notes": ["By their coarse meshes of k-points, the list's energies can be several meV off.", "Spins are opposed in 2/3 of the Co–Co pairs at 4.39 Å and in none at 6.20 Å. The spins form alternating (100) layers, 3.1 Å apart.", "This is the lowest state found from five collinear starts. The list's distances and energies, per Co, are from rougher runs with fewer k-points, on the structure relaxed from parallel spins. With the full k-points, and relaxed only where that promised a gain, this state lies 47 meV per Co below parallel spins. Relaxing this order promised next to no gain, so its structure is the one to which the parallel start relaxed. The list leaves out further states, from +52 up."]}}